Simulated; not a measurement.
{"formula": "ZnSe", "space_group": "F-43m", "property": "a dopant's or impurity's charge states, levels and formation energy", "of": {"defect": "interstitial Au"}, "series": ["Guests between the atoms in ZnSe (F-43m)", "Au between the atoms in different crystals"], "results": {"r²SCAN": {"method": {"name": "r²SCAN supercell at one k-point, searched from several starting structures in PBEsol, corrected for its size, and set against HSE06's band edges, with the energies of the states that are stable or nearly so from a larger supercell of 128 atoms", "program": "VASP 6.6.1 for the supercells and the alignment of the band edges, and our DFT code for the host's permittivities, gap in HSE06 and competing phases, with our own scripts for the search, the relaxations and the size correction", "known_error": "As it's run here, against 10 measured levels of interstitials (all in Si or Ge), this method was 0.08 eV off on average, or 7% of the gap (18% at worst), where guessing mid-gap is 27% off. Any that it didn't find in the gap (2) count as at its edge. That passed our mark. As it's run here, against 33 measured levels of 4d and 5d metals on a site (21 in Si or Ge), this method was 0.18 eV off on average, or 14% of the gap (35% at worst), and mostly too high, where guessing mid-gap is 26% off. Any that it didn't find in the gap (5) count as at its edge. That passed our mark. The tests of the method as it's run here weren't blind: the calculation, and our rules for which values count, were refined after results on those cases had been seen, though nothing was fitted to them. Formation energies were checked only for 8 interstitial 3d metals in Si, and were 0.43 eV (16%) from measured ones on average, and mostly too low.", "formation_energies": "They are VASP's, all lowered by 0.01 eV, which is our DFT code's difference from it on single points at a charge of +1, each with its own elements. That is because VASP's PAW files here are lighter."}, "values": {"host_band_gap_in_HSE06_eV": 2.42, "stable_charges": [1, 0], "further_charges_may_be_stable": true, "transition_levels": [{"charges": "+1/0", "above_valence_band_eV": null, "below_conduction_band_eV": null}], "formation_energy_with_fermi_level_at_valence_band_top_eV": {"+1": 0.88, "0": null, "-1": 5.67}, "formation_energy_with_fermi_level_in_mid_gap_eV": 2.09, "growth_for_these_energies": {"favours_the_defect": "most", "chemical_potentials_from_elements_at_0_K_eV": {"Au": 0.0}, "in_equilibrium_with": ["elemental Au"]}, "unpaired_electrons": {"+1": 0, "0": 1}}, "bader_charges": {"method": "Bader's partition of r²SCAN's density in our DFT code, on VASP's structures and spins, in units of e. They are usually much smaller than formal charges.", "by_the_cell's_charge": {"+1": {"guest": -0.12, "nearest_neighbours": [{"element": "Zn", "count": 2, "mean_charge": 0.83, "in_the_perfect_crystal": 0.84}, {"element": "Se", "count": 2, "mean_charge": -0.64, "in_the_perfect_crystal": -0.84}]}}}, "second_code": {"method": "Our DFT code repeated the stable states in r²SCAN as single points on VASP's structures and spins, with its own PAW files and its own energies of the elements. It then searched each for a lower electronic state, with the spin free and the atoms held. The structures, the band edges, any change in a larger supercell and any hydrogen-like estimate are taken from the first calculation, so those aren't checked. For a localised carrier only the closed shell at its structure was repeated, since its energy is taken from that.", "formation_energy_from_the_elements_in_mid_gap": {"VASP_eV": 2.1, "dft_eV": 2.09, "difference_as_percent": -0.7}, "search_by_charge": {"+1": "It found no state more than 0.05 eV lower."}}}, "HSE06": {"method": {"name": "HSE06 supercell at one k-point, with the atoms relaxed from where r²SCAN left them after a search in PBEsol, and corrected for its size, with r²SCAN's changes of energy in a larger supercell of 128 atoms", "program": "Our DFT code, after the semilocal runs in VASP 6.6.1, with our own scripts for the search, the relaxations and the size correction", "known_error": "As it's run here, against 9 measured levels of interstitials (all in Si or Ge), this method was 0.13 eV off on average, or 12% of the gap (28% at worst), where guessing mid-gap is 26% off. Any that it didn't find in the gap (2) count as at its edge. That missed our pass mark, since it lacked over a fifth of the levels. It gave no value for 1 more. As it's run here, against 33 measured levels of 4d and 5d metals on a site (21 in Si or Ge), this method was 0.12 eV off on average, or 10% of the gap (32% at worst), and mostly too high, where guessing mid-gap is 26% off. Any that it didn't find in the gap (6) count as at its edge. That passed our mark. The tests of the method as it's run here weren't blind: the calculation, and our rules for which values count, were refined after results on those cases had been seen, though nothing was fitted to them."}, "values": {"host_band_gap_eV": 2.42, "stable_charges": [1, 0], "further_charges_may_be_stable": true, "transition_levels": [{"charges": "+1/0", "rests_on": "a hydrogen-like model with r²SCAN's band mass", "above_valence_band_eV": 2.4, "below_conduction_band_eV": 0.02, "kind": "shallow donor"}]}}, "DD-RSH-CAM": {"method": {"name": "DD-RSH-CAM supercell at one k-point, with the atoms relaxed from where r²SCAN left them after a search in PBEsol, and corrected for its size, with r²SCAN's changes of energy in a larger supercell of 128 atoms", "program": "Our DFT code, after the semilocal runs in VASP 6.6.1, with our own scripts for the search, the relaxations and the size correction", "known_error": "As it's run here, against 9 measured levels of interstitials (all in Si or Ge), this method was 0.23 eV off on average, or 20% of the gap (54% at worst), and mostly too high, where guessing mid-gap is 26% off. Any that it didn't find in the gap (2) count as at its edge. That missed our pass mark, since it lacked over a fifth of the levels. It gave no value for 1 more. As it's run here, against 31 measured levels of 4d and 5d metals on a site (21 in Si or Ge), this method was 0.17 eV off on average, or 13% of the gap (32% at worst), and mostly too high, where guessing mid-gap is 25% off. Any that it didn't find in the gap (6) count as at its edge. That passed our mark. It gave no value for 2 more. The tests of the method as it's run here weren't blind: the calculation, and our rules for which values count, were refined after results on those cases had been seen, though nothing was fitted to them."}, "values": {"host_band_gap_eV": 3.08, "stable_charges": [1, 0, -1], "further_charges_may_be_stable": true, "transition_levels": [{"charges": "+1/0", "above_valence_band_eV": 2.91, "below_conduction_band_eV": 0.17}, {"charges": "0/-1", "above_valence_band_eV": 2.94, "below_conduction_band_eV": 0.14}], "capture_of_a_carrier": {"charge_before": 0, "captures": "hole", "zero_phonon_line_eV": 2.91, "relaxation_energy_eV": 0.72, "mean_phonon_energy_meV": 18, "huang_rhys_factor": null, "classical_barrier_to_nonradiative_capture_eV": 1.68, "emission_peak_if_radiative_eV": 2.2, "emission_width_at_300_K_eV": 0.46}}}}, "agreement": "The functionals r²SCAN, HSE06 and DD-RSH-CAM agree that this defect can turn positive (a donor level), but not on whether it can also turn negative (an acceptor level): in r²SCAN and HSE06 it is stable at a charge of +1 and 0; in DD-RSH-CAM at +1, 0 and −1. A level counts here however deep it is, and needn't dope the crystal. Further charges may be stable in each. The one level that can be compared is (+1/0): HSE06 and DD-RSH-CAM put it 99% and 94% of the way up their gaps, and differ by 5% of the gap. In HSE06 it is taken as shallow, with a hydrogen-like model's depth. Levels that aren't settled in r²SCAN are left out of this comparison, and may differ more. These results aren't independent: the hybrids start from r²SCAN's structures and spins, or from each other's, and try no other charge, and r²SCAN takes HSE06's band edges.", "formation_energy_from_the_elements_in_mid_gap": {"about": "The guest comes from its element at 0 K, and any atom that it replaces returns to its own, so no compound limits their chemical potentials. The Fermi level is in the middle of HSE06's gap, and each method has its own lowest charge there. The elements have r²SCAN's structures and magnetic orders in each method, but for weak moments and moves worth under 0.05 eV, and any change that r²SCAN found in a larger supercell is added in each. Unless it's noted otherwise, the r²SCAN and rev-vdW-DF2 values are VASP's, shifted by our DFT code's difference from it on single points in r²SCAN. The HSE06 value comes from the same code and supercells as its levels, with no dispersion forces. The rev-vdW-DF2 value comes from single points in VASP on r²SCAN's structures and spins, at each charge within 0.5 eV of the lowest in r²SCAN. HSE06's and rev-vdW-DF2's formation energies haven't been checked against measurements.", "r²SCAN": {"program": "VASP, shifted towards our DFT code", "charge": 1, "energy_eV": 2.09}, "HSE06": {"program": "our DFT code", "charge": 1, "energy_eV": 2.15, "by_charge_with_fermi_level_at_valence_band_top_eV": {"+1": 0.94}}, "rev-vdW-DF2": {"program": "VASP, shifted towards our DFT code", "charge": 1, "energy_eV": 2.13}, "agreement": {"on_the_sign": "they agree", "spread_eV": 0.06, "spread_as_percent_of_the_mean_size": 3}}, "explaining_quantities": {"about": "These are for the first supercell, and the charges that came out stable, except those whose energy is only an estimate. Each functional relaxes from the last one's structure, and stops once it's predicted to gain under 8 meV more (16 in r²SCAN, after its first step), so distances may be a few hundredths of an Å off its own minimum, or still the last one's. One k-point can split bonds that should be equal, by as much as 6% for a soft centre in a narrow gap, and so a splitting of that size doesn't show a real distortion. A guest's move off its site may be false too. Orbitals are Kohn–Sham ones at the supercell's one k-point, which misses the band edges, and count from that functional's own valence-band top with no correction for the cell's charge, so they aren't transition levels. The nearest atoms needn't all be bonded.", "host_band_edges_on_r²SCAN's_structure_with_the_mean_potentials_aligned": {"r²SCAN": {"valence_band_top_eV": 0.0, "conduction_band_bottom_eV": 1.86}, "HSE06": {"valence_band_top_eV": -0.34, "conduction_band_bottom_eV": 2.08}}, "host_static_permittivity_in_r²SCAN_principal_values": [9.5, 9.5, 9.5], "r²SCAN": {"moments_and_shares": "within VASP's atomic spheres", "by_charge": {"+1": {"no_atom_moved_in_this_functional": true, "nearest_atoms_Å": {"Zn": [2.41, 2.93, 2.94], "Se": [2.44, 2.45, 3.0]}, "largest_move_of_a_host_atom_Å": 0.61, "the_cell's_moment_μB": 0, "highest_filled_orbital": {"eV": -0.13, "percent_on_the_guest": 1}, "lowest_empty_orbital": {"eV": 2.89, "percent_on_the_guest": 4}}, "0": {"is_settled": false, "nearest_atoms_Å": {"Se": [2.41, 2.42], "Zn": [2.58, 3.27]}, "largest_move_of_a_host_atom_Å": 1.57, "percent_of_the_trapped_carrier_on_the_guest": 2}}}, "HSE06": {"moments_and_shares": "Hirshfeld's and Voronoi's, in our DFT code", "by_charge": {"+1": {"nearest_atoms_Å": {"Se": [2.42, 2.42, 3.01], "Zn": [2.42, 2.96, 2.96]}, "largest_move_of_a_host_atom_Å": 0.62, "the_cell's_moment_μB": 0, "highest_filled_orbital": {"eV": -0.17, "percent_on_the_guest": 1}, "lowest_empty_orbital": {"eV": 3.52, "percent_on_the_guest": 2}}}}, "DD-RSH-CAM": {"moments_and_shares": "Hirshfeld's and Voronoi's, in our DFT code", "by_charge": {"+1": {"nearest_atoms_Å": {"Se": [2.41, 2.42, 2.98], "Zn": [2.43, 2.96, 2.97]}, "largest_move_of_a_host_atom_Å": 0.59, "the_cell's_moment_μB": 0, "highest_filled_orbital": {"eV": -0.18, "percent_on_the_guest": 1}, "lowest_empty_orbital": {"eV": 4.16, "percent_on_the_guest": 3}}, "0": {"nearest_atoms_Å": {"Se": [2.38, 2.42], "Zn": [2.6, 3.25]}, "largest_move_of_a_host_atom_Å": 1.56, "the_cell's_moment_μB": 1, "moment_on_the_guest_μB": 0.01, "highest_filled_orbital": {"eV": 2.15, "percent_on_the_guest": 1}, "lowest_empty_orbital": {"eV": 3.64, "percent_on_the_guest": 1}}, "-1": {"nearest_atoms_Å": {"Zn": [2.46, 2.47, 2.5, 2.56], "Se": [2.67, 2.71, 2.9]}, "largest_move_of_a_host_atom_Å": 0.51, "the_cell's_moment_μB": 0, "highest_filled_orbital": {"eV": 2.42, "percent_on_the_guest": 23}, "lowest_empty_orbital": {"eV": 4.31, "percent_on_the_guest": 1}}}}}, "structure": {"host": {"relaxed_in": "r²SCAN", "relaxed_by": "our DFT code", "cell": {"a": 5.667}, "sites": [["Zn", "4a", 0, 0, 0], ["Se", "4c", 0.25, 0.25, 0.25]], "starting_structure": "a measured one from the Crystallography Open Database"}, "defect_in_r²SCAN": {"supercell_vectors_Å": [[-8.5, 0.0, 8.5], [0.0, 8.5, 8.5], [-8.5, 8.5, 0.0]], "the_16_nearest_atoms_from_the_guest_by_charge_Å": {"+1": [["Zn", 0.24, -2.38, -0.33], ["Se", 1.95, -0.16, 1.46], ["Se", -1.46, -0.17, -1.96], ["Zn", 0.23, 1.16, 2.68], ["Zn", -2.69, 1.16, -0.25], ["Se", -1.16, 2.51, 1.15], ["Zn", 3.15, 1.12, -0.26], ["Zn", 0.25, 1.12, -3.17], ["Se", 1.65, 2.46, -1.66], ["Se", -1.24, -3.31, 1.22], ["Zn", 0.26, 3.93, -0.28], ["Zn", -2.58, -1.71, 2.56], ["Se", 1.77, -3.3, -1.79], ["Se", -1.15, -0.35, 3.99], ["Se", -4.01, -0.35, 1.14], ["Zn", 3.14, -1.93, 2.67]], "0, not settled": [["Se", 1.7, 0.26, 1.68], ["Se", -1.67, 0.42, -1.69], ["Zn", -0.91, -2.22, -0.94], ["Zn", 0.0, 1.58, 2.86], ["Zn", 2.88, 1.57, -0.02], ["Zn", -2.95, 1.66, 0.0], ["Zn", 0.02, 1.66, -2.97], ["Se", -1.48, -2.75, 1.43], ["Se", 1.45, -2.75, -1.51], ["Se", -1.42, 2.95, 1.39], ["Se", 1.41, 2.94, -1.43], ["Zn", -2.86, -1.27, 2.78], ["Zn", -2.77, -1.53, -2.79], ["Zn", 2.81, -1.27, -2.89], ["Zn", 2.93, -1.42, 2.92], ["Zn", -0.01, 4.38, -0.04]]}}}, "notes": {"on all the methods": ["Charges from +3 to −1 were calculated, in a supercell of 54 atoms whose images lie 12.0 Å apart. There, at one mean-value k-point, away from Γ, VASP relaxed 84 defect structures with PBEsol, and then, with r²SCAN, the best at each charge that the defect held. A relaxation stops, often at its first step in the second functional, once it is predicted to gain under 4 meV more in the first or 8 meV in the second (16 after its first step), and that gain is counted. One that runs out of steps may have up to 50 meV left. The size correction (after Kumagai and Oba) uses a static permittivity of 9.5. Of the structures in PBEsol, 64 began from random places, at charges of +1, 0 and −1, and two of these came to no usable end. An earlier best structure at each such charge was also relaxed further in PBEsol, towards a tolerance of 0.2 meV. Where PBEsol left other forms near the best there, the lowest few were relaxed in r²SCAN too. Last, three in PBEsol began from the best structure of a nearby charge. That stage found no clearly lower state that is counted. Since the first supercell's size can decide between close structures, two more of them, at charges of +1 and −1, were relaxed in r²SCAN in a larger one too. No clearly lower state came of that.", "Only its likeliest places and some random ones were calculated, so a lower one may have been missed.", "A guest that takes a host atom's site, and leaves that atom between the others, can count as this defect too, but the search often misses such forms. The values aren't compared with those of the two as separate defects, which may cost less.", "Only the nearest neighbours are listed, so longer bonds may be left out.", "Every value leaves out spin–orbit coupling, which in r²SCAN narrows the host's gap by 0.12 eV (7%). It is strong in the 5d shell of Au, so any level or spin that involves that shell is less sure.", "The host was relaxed with its symmetry kept. On a coarser k-mesh that both codes took, VASP's gap with the supercell's PAW files differs from our DFT code's in HSE06 by −0.020 eV (−0.8%), and in DD-RSH-CAM by −0.033 eV (−1.1%).", "DD-RSH-CAM's share of exact exchange comes from the electronic permittivity in r²SCAN, and wasn't made self-consistent. Fitted to the screening in the random-phase approximation on r²SCAN's bands, its inverse range is 1.23 Å⁻¹.", "The search can still miss a lower structure. In 91 settled defects of a random sample, twelve further random starting structures at each charge that they held lowered the least energy at some Fermi level by over 0.1 eV in 11, in r²SCAN's first supercell. The median of those falls was 0.4 eV (17% of the gap), and the largest 1.9 eV. Counting unstable charges too, 27 of 424 states fell by over 0.1 eV. This record's search had one more round than was tested there, and how often that still misses a structure wasn't measured.", "To scale any error here, 0.1 eV is 4.1% of this crystal's gap in HSE06. The tests and other runs of ours that the methods' notes cite mostly used earlier builds of the programs."], "on r²SCAN": ["Aligned by the mean electrostatic potential, HSE06's valence-band top lies 0.34 eV below r²SCAN's, and its conduction-band bottom 0.22 eV above r²SCAN's, whose gap is 1.86 eV with the supercell's settings. Unless it is said below, a deep level stays put while those edges move, so its depth changes by that edge's shift.", "With r²SCAN, VASP also relaxed the states that are stable or nearly so in a larger supercell, of 128 atoms whose images lie 16.0 Å apart, and corrected them likewise. That changed their energies by −0.02 eV at +1, −0.06 eV at 0, +0.06 eV at 0 with the electron trapped and −0.21 eV at −1. The results include those changes, while the structures are the first cell's. Any other charge takes the change of the nearest one that was repeated without a trapped carrier. Counting from the valence-band top, the first cell alone gave (+1/0) at 2.29 eV. Not all of that is settled.", "It isn't known whether the defect can turn negative.", "At a charge of +1, it has 2 Zn at 2.41 to 2.93 Å and 2 Se at 2.44 Å. At a charge of 0 the defect has the localised electron. 34% of its orbital is on one Zn, with 23% in all on three Se and 6% on another Zn nearby. The first Zn's 2 bonds to Se, of 2.30 to 2.34 Å, lengthen by between 0.15 and 0.18 Å, and its bond to Au, of 2.41 Å, lengthens by 0.17 Å. The Zn moves 1.28 Å out of the plane of those three.", "At a charge of −1 it or the atoms near it can rearrange, but the best such structure that was found misses being stable by 0.00 eV where it comes nearest: it has 4 Zn at 2.45 to 2.56 Å and 3 Se at 2.71 to 2.93 Å.", "Where Au has a partly filled d or f shell, its levels are less sure, since r²SCAN misplaces such a shell.", "These further numbers aren't settled. The distortion that traps the electron costs 0.82 eV, so that its light would peak at 1.56 eV.", "At a charge of 0 the electron is loosely trapped. In our tests such ones came out up to 1.1 eV deeper than in HSE06, so that charge's energy and levels aren't settled.", "These numbers aren't settled, and are only for information. With the Fermi level at the valence-band top, the formation energy came out at 3.25 eV at a charge of 0. A localised carrier's energy is from an orbital of the distorted cell without it, and moves with its band edge from r²SCAN to HSE06. Counted from the valence-band top, the runs put the level (+1/0) at 2.37 eV.", "HSE06 often makes so wide a gap too narrow, by a few tenths of an eV or, in the widest, by over 2 eV, so levels may lie further from one edge or both than is given, and one just inside the true gap may be missed. The edges' error also passes into the formation energies of charged states, and of those with a shallow or localised carrier.", "The chemical potentials rest on energies at 0 K in r²SCAN, by our DFT code, of the elements, the host and any competing phases, each relaxed within its symmetry and searched for lower magnetic states in small cells. Those phases were picked from lists of known and predicted crystals by earlier calculations and learned potentials' estimates, so one may have been missed. Unmeasured cells that seem to be only the host with a little of the guest weren't counted."], "on HSE06": ["Our DFT code then relaxed the perfect cell and four of the defect's structures in HSE06, on the same lattice. The perfect cell's atoms hardly moved. The valence-band top is the perfect cell's highest level, moved by HSE06's step from its k-point to the true top, and the gap of 2.4 eV is HSE06's by our DFT code.", "At each structure's end our DFT code searched for a lower electronic state, with the net spin free. The atoms were held in that search, so it can miss a state that is lower only once they have moved. For the states that count it found none more than 0.03 eV lower.", "With r²SCAN, VASP also relaxed the states that are stable or nearly so in a larger supercell, of 128 atoms whose images lie 16.0 Å apart, and corrected them likewise. That changed their energies by −0.02 eV at +1, +0.06 eV at 0 and −0.21 eV at −1. HSE06 wasn't run in that cell, and its energies at those charges are given the same changes. Any other charge takes the change of the nearest one that was repeated without a trapped carrier. Where its own electron is spread and not trapped, that state takes the change of the one without it.", "As the Fermi level rises through the gap, the defect's charge goes from +1 to 0. (+1/0) is shallow: no deeper state of its electron was found, and a hydrogen-like model with a calculated band mass of 0.14 free-electron masses binds it by roughly 0.021 eV. No negative state was found to be stable in the gap (but no starting structure put a second electron into the first one's distortion).", "Counting from the valence-band top, the study from r²SCAN's energies, in the same gap, has (+1/0) at 2.37 eV. That study's energy at a charge of 0 isn't plain r²SCAN's, whose self-interaction tends to spread a carrier. The trapped electron's energy is taken from its orbital, as calculated in the same structure without that carrier. Not all of that study's levels are settled.", "At a charge of +1, it has 1 Zn at 2.42 Å and 2 Se at 2.42 Å.", "At a charge of −1 it can rearrange, but the best such structure that was found misses being stable by 0.24 eV where it comes nearest: it has 4 Zn at 2.47 to 2.56 Å and 3 Se at 2.66 to 2.90 Å.", "The defect's own relaxation in HSE06 gained 0.01 eV at +1, 0.01 eV at 0 and 0.02 eV at −1.", "Where Au has a partly filled d or f shell, its levels are less sure, since its starting structures and spins come from semilocal functionals, and a hybrid too can misplace such a shell.", "A shallow level's depth isn't the hybrid's own, since the model takes the mass and permittivity that the study in r²SCAN used. HSE06 often makes so wide a gap too narrow, by a few tenths of an eV or, in the widest, by over 2 eV, so levels may lie further from one edge or both than is given, and one just inside the true gap may be missed."], "on DD-RSH-CAM": ["Our DFT code then relaxed the perfect cell and four of the defect's structures in DD-RSH-CAM, on the same lattice. The perfect cell's atoms hardly moved. The valence-band top is the perfect cell's highest level, moved by DD-RSH-CAM's step from its k-point to the true top, and the gap of 3.1 eV is DD-RSH-CAM's by our DFT code. DD-RSH-CAM's share of exact exchange falls from 100% at short range to 16% at long range, which is the inverse of the crystal's electronic permittivity, and is half way between at 0.4 Å.", "At each structure's end our DFT code searched for a lower electronic state, with the net spin free. The atoms were held in that search, so it can miss a state that is lower only once they have moved. For the states that count it found none more than 0.03 eV lower.", "With r²SCAN, VASP also relaxed the states that are stable or nearly so in a larger supercell, of 128 atoms whose images lie 16.0 Å apart, and corrected them likewise. That changed their energies by −0.02 eV at +1, +0.06 eV at 0 and −0.21 eV at −1. DD-RSH-CAM wasn't run in that cell, and its energies at those charges are given the same changes. Any other charge takes the change of the nearest one that was repeated without a trapped carrier. Where its own electron is spread and not trapped, that state takes the change of the one without it.", "As the Fermi level rises through the gap, the defect's charge goes from +1 to 0, then −1. (+1/0) lies 2.91 eV above the valence-band top and 0.17 eV below the conduction-band bottom. (0/−1) lies 2.94 eV above the valence-band top and 0.14 eV below the conduction-band bottom.", "Counting from the valence-band top, the study from r²SCAN's energies, in HSE06's gap of 2.4 eV, has (+1/0) at 2.37 eV. That puts (+1/0) 0.05 eV below HSE06's conduction-band bottom. That study's energy at a charge of 0 isn't plain r²SCAN's, whose self-interaction tends to spread a carrier. The trapped electron's energy is taken from its orbital, as calculated in the same structure without that carrier. Not all of that study's levels are settled.", "At a charge of +1, it has 2 Se at 2.41 Å and 1 Zn at 2.43 Å. At a charge of 0, with one unpaired electron and 33% of the atoms' spin on one Zn, it has 2 Se at 2.38 to 2.42 Å and 1 Zn at 2.60 Å, and one Zn atom has moved 1.6 Å away from it. At a charge of −1, it has 4 Zn at 2.46 to 2.56 Å and 3 Se at 2.67 to 2.90 Å.", "The defect's own relaxation in DD-RSH-CAM gained 0.02 eV at +1, 0.02 eV at 0 and 0.03 eV at −1.", "At a charge of 0 the defect can capture a hole from the valence-band top, which frees 2.91 eV. The atoms then move, by 13.5 amu^½ Å in mass-weighted distance, and give 0.72 eV to phonons, so the emission peaks at 2.20 eV. Of that relaxation, 0.10 eV is the correction for the cell's size, mostly for the ions' polarisation beyond it. The motion and its forces are only those within the cell. By the forces that set off that motion, the phonons' mean energy is 18 meV. That makes the band 0.27 eV wide at half its height in the cold, and 0.46 eV at 300 K. The two states' parabolas cross 1.7 eV up, which is the classical barrier to capture without light. Any error in DD-RSH-CAM's gap passes into these energies. Stiff modes rule the phonons' mean energy, and far softer ones the atoms' motion, so that Huang–Rhys factor can't be trusted. This isn't the light of a transition within Au's own d or f shells, which wasn't calculated. This hybrid's light, as it's calculated here, wasn't checked against measurement.", "Where Au has a partly filled d or f shell, its levels are less sure, since its starting structures and spins come from semilocal functionals, and a hybrid too can misplace such a shell.", "No starting structure put a second electron into the first one's distortion, so a state with two may lie lower than any here, which would deepen its level or add one.", "The charge 0 is stable by only 0.01 eV, which is within this method's error, so it may not be stable at all."]}, "run_times": ["HSE06 single point, with a search for lower states, in our DFT code (54 atoms): 17 s on one H100.", "HSE06 relaxation, with a search for lower states, in our DFT code (54 atoms): 15 s on one H200.", "HSE06 band edges of the host in our DFT code (2 atoms): 7 s on 16 vCPUs (AMD EPYC).", "HSE06 relaxation, with a search for lower states, in our DFT code, 4 runs (55 atoms): 224 to 423 s each on 8 vCPUs (AMD EPYC, Intel Xeon).", "DD-RSH-CAM single point, with a search for lower states, in our DFT code (54 atoms): 27 s on one H200.", "DD-RSH-CAM relaxation, with a search for lower states, in our DFT code (54 atoms): 15 s on one H200.", "DD-RSH-CAM band edges of the host in our DFT code (2 atoms): 10 s on 16 vCPUs (AMD EPYC).", "DD-RSH-CAM relaxation, with a search for lower states, in our DFT code, 4 runs (55 atoms): 432 to 489 s each on 8 vCPUs (AMD EPYC, Intel Xeon).", "DD-RSH-CAM single point, with a search for lower states, in our DFT code (55 atoms): 169 s on 8 vCPUs (AMD EPYC).", "HSE06 single point of a reference in our DFT code (1 atoms): 9 s on 8 vCPUs (AMD EPYC).", "r²SCAN single point, with a search for lower states, in our DFT code, 3 runs (54 to 55 atoms): 35 to 97 s each on 8 vCPUs (AMD EPYC, Intel Xeon).", "r²SCAN single point of a reference in our DFT code (1 atoms): 4 s on 8 vCPUs (AMD EPYC)."]}